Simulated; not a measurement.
{"property": "core-level binding energies and their shifts (XPS)", "surface": "amorphous HfO₂ with 6.7 OH per nm²", "species": "HexSH (hexanethiol), adsorbed whole. Its S is bonded to 1 Hf of the surface.", "structure_from": "r²SCAN+rVV10 in our DFT code relaxed it, after a search with a learned potential. It's the lowest structure found in which the adsorbate stays whole, and its reactions, which may lead lower, weren't searched for. In that functional it lies at -1.24 eV from the clean slab and the free adsorbate.", "series": ["Core levels after adsorption of H2S and the thiols, RSH, on amorphous HfO₂ with 6.7 OH per nm², changing the group R", "Core levels after adsorption of HexSH on hydroxylated amorphous oxides, changing the oxide"], "slab": "The slab was cut from a glass that the learned potential PET-MAD-S 1.6 quenched from the melt, and that r²SCAN+rVV10 relaxed to zero stress. Its lower part is held, and carries three split water molecules. That potential placed the water, and annealed the slab, and r²SCAN+rVV10 then chose among several forms. Here its cell has 63 O, 28 Hf, 28 H, 6 C and S in all, on 1.19 nm², which makes 0.84 of the added species per nm². This is one patch of 1.2 nm² of one glass, whose sites differ from each other and from other patches'.", "definition": "A binding energy is the energy that takes one electron out of that atom's core shell, with the other electrons relaxed and the nuclei held, as in the main line of an X-ray photoelectron spectrum (XPS). It counts from the clean face's vacuum level, with the substrate's own lines held where they are on the clean face, as spectra are aligned in practice. A measured spectrum counts from the sample's Fermi level, and so lies several eV lower, so it's the distances between the lines here, the substrate's included, that compare with one. A shift is this line less the other, so that a positive one is a higher binding energy. Its initial-state part is the change in the depth of the shell's Kohn–Sham level without a hole, and its final-state part is the rest, which is negative where the hole is better screened. Satellites, multiplets and vibrations are left out.", "method": "Plane-wave PAW DFT in VASP 6.6.1, in r²SCAN, HSE06 and PBEsol, all on that one structure, with a cutoff of 450 eV, real-space projectors, Gaussian smearing of 0.05 eV, the Γ point, and the Coulomb kernel cut off across the vacuum. The PAW files are O, Hf_sv_GW, H, C and S_GW. Each energy is the difference of two self-consistent total energies, with and without the hole (ΔSCF). The hole is spherical and has no spin, and the rest of the core is frozen. The runs have no spin. The electron leaves the slab. Our own classical correction turns the thin slab, with a hole in every cell, into a thick solid with one hole. It treats the hole as a charge in a layered dielectric (after Komsa and Pasquarello, Phys. Rev. Lett. 110, 095505, 2013), whose permittivity is the slab's own answer to a field in r²SCAN. With a hole the bands' fillings are held, with few or no empty bands, so VASP's warnings of too few bands and of their order are expected. The energy is minimised until a step gains under 3 meV, or for at most 16 steps (twice, if those still gain over 30), in PBEsol from the ground state's orbitals, and then in each other functional from the last one's. That aims at the state which grows out of the ground state, though where the hole pulls an empty level down, electrons can drift into it. Charges are Bader's, from critic2, and count the hole's own. They're only a rough guide to a shift, since a hole makes its atom's basin swell, and the border between two atoms of one element moves easily. So a species' gain of Bader electrons overstates what the hole draws from the slab, most of all where its atom is bonded to the surface. A bond here is a distance within about 0.4 Å of the sum of two covalent radii.", "scale": "The calculation gives only differences, so each functional is made to match one measured line of each element, which no shift depends on: S 2p3/2 at 170.2 eV in H2S gas (as given by Jolly, 1980); C 1s at 290.84 eV in CH4 gas (as given by Wang and Chong, 2025); Hf 4f7/2 at 14.2 eV from the Fermi level in hafnium (as given by the X-Ray Data Booklet), with HSE06 made to match r²SCAN on HfCl4 gas instead; O 1s at 539.9 eV in H2O gas (as given by Ozaki et al., 2016). ", "known_errors": "Our lab check was on OH, water and small molecules on oxides, half of them on TiO₂. r²SCAN missed 14 measured shifts between two lines of one element in one sample by 0.30 eV on average, or 11% of their mean size (HSE06 by 0.31 eV and PBEsol by 0.29 eV), and by 1.1 at most, and had the right sign in 14 of the 14 of 0.2 eV or more. It missed 4 distances between lines of unlike elements by 0.34 eV on average, or 0.16% (HSE06 by 0.26 eV and PBEsol by 0.53 eV), and by 0.5 at most. That met our own marks. It had no case like this one, with such a species on this sort of substrate, so these values' errors may be larger. A transition metal's own line in a compound is less sure: r²SCAN missed 6 measured shifts of Ti, Cr, Fe and Co between gases by 0.45 eV on average, or 18% (HSE06 by 0.30 eV). The scale of Hf is set in a metallic crystal, and carries over to other materials less well. On such scales r²SCAN's binding energies of gases were off from measurements by -0.1 to +0.1 eV for Sn, -1.2 to -0.3 eV for Ti, -1.1 to -0.3 eV for Cr, +0.3 to +0.4 eV for Fe and +0.2 to +0.9 eV for Co (at most 0.3%), and no other element was tested. A distance between such a line and another element's has that error too, and shifts between like compounds should be surer. On the molecules by which we chose the PAW files, r²SCAN's shifts differed on average from those of all-electron PySCF, whose whole core relaxes, by 0.29 eV for S (6%; 6 molecules; 0.05 eV in the final-state part alone), 0.05 eV for C (1%; 10 molecules; 0.03 eV in the final-state part alone), 0.04 eV for Hf (2%; 3 molecules; 0.25 eV in the final-state part alone) and 0.03 eV for O (2%; 8 molecules; 0.05 eV in the final-state part alone). In tests on a few insulators and semiconductors, a line moved by 0.03 eV on average and 0.16 at most with the holes twice as far apart, at the same coverage (21 holes, in PBEsol); by 0.03 eV on average and 0.10 at most with a thicker slab (9 holes, in PBEsol); by 0.01 eV on average and 0.08 at most with a finer k-mesh (15 holes, in PBEsol); by 0.03 eV on average and 0.13 at most with a cutoff of 600 eV and exact projectors (9 holes, in r²SCAN). Between our thin slabs of one compound, the distance of the substrate's own lines from each other varies by up to about 0.4 eV (0.7 in SrTiO₃). No shift of a surface species from a free molecule was checked against measurements, and such a one also has the error of the face's vacuum level. The lines are for this coverage, and include the field of the species in the other cells. In three PBEsol tests outside metals, a quarter of the coverage moved a line by 0.14 to 0.37 eV, or 14 to 27% of the species' change to the vacuum level. A line also depends on its structure: bonds 0.02 Å shorter moved one molecule's Hf 4f by 0.22 eV.", "substrate": {"about": "Its own lines are of a hole on one atom near the clean slab's middle, which is only 6 Å under its outermost atoms, moved by their initial-state shifts to the mean of that element's atoms there.", "binding_energy_eV": {"Hf 4f7/2": {"r²SCAN": 20.53, "HSE06": 20.5, "PBEsol": 20.19}, "O 1s": {"r²SCAN": 534.35, "HSE06": 534.35, "PBEsol": 534.51}}, "standard_deviation_of_those_atoms'_levels_in_r²SCAN_eV": {"Hf": 0.2, "O": 0.3}, "electronic_permittivity_in_the_slab's_middle_in_r²SCAN": 4.4, "change_of_the_vacuum_level_from_the_clean_face's_in_r²SCAN_eV": -0.09}, "lines": [{"line": "S 2p3/2", "atom": "S1", "which_is": "S in HexSH, bonded to H and C, and to Hf of the surface", "atoms_like_it_with_itself": 1, "bond_lengths_ang": {"H": [1.35], "C": [1.84], "surface Hf": [2.95]}, "height_over_the_clean_face's_outermost_heavy_atom_ang": -1.1, "binding_energy_eV": {"r²SCAN": 168.08, "HSE06": 168.15, "PBEsol": 168.02}, "in_r²SCAN": {"bader_charge_without_and_with_the_hole_e": [-0.07, -0.12], "species'_gain_of_bader_electrons_with_the_hole": 0.18, "correction_for_the_hole's_images_already_included_eV": 2.7}}, {"line": "C 1s", "atom": "C2", "which_is": "C in HexSH, bonded to 2 H, C and S", "atoms_like_it_with_itself": 1, "bond_lengths_ang": {"H": [1.09, 1.09], "C": [1.52], "S": [1.84]}, "height_over_the_clean_face's_outermost_heavy_atom_ang": -0.6, "binding_energy_eV": {"r²SCAN": 290.12, "HSE06": 290.19, "PBEsol": 290.05}, "in_r²SCAN": {"bader_charge_without_and_with_the_hole_e": [-0.05, -1.08], "species'_gain_of_bader_electrons_with_the_hole": 0.14, "correction_for_the_hole's_images_already_included_eV": 2.78}}, {"line": "C 1s", "atom": "C3", "which_is": "C in HexSH, bonded to 3 H and C", "atoms_like_it_with_itself": 1, "bond_lengths_ang": {"H": [1.09, 1.09, 1.09], "C": [1.52]}, "height_over_the_clean_face's_outermost_heavy_atom_ang": 0.3, "binding_energy_eV": {"r²SCAN": 289.1, "HSE06": 289.13, "PBEsol": 289.05}, "in_r²SCAN": {"bader_charge_without_and_with_the_hole_e": [-0.04, -1.1], "species'_gain_of_bader_electrons_with_the_hole": 0.07, "correction_for_the_hole's_images_already_included_eV": 2.94}}, {"line": "C 1s", "atom": "C4", "which_is": "C in HexSH, bonded to 2 H and 2 C", "atoms_like_it_with_itself": 4, "bond_lengths_ang": {"H": [1.1, 1.1], "C": [1.52, 1.53]}, "height_over_the_clean_face's_outermost_heavy_atom_ang": 0.4, "binding_energy_eV": {"r²SCAN": 289.21, "HSE06": 289.26, "PBEsol": 289.21}, "in_r²SCAN": {"bader_charge_without_and_with_the_hole_e": [0.06, -1.05], "species'_gain_of_bader_electrons_with_the_hole": 0.07, "range_of_the_like_atoms'_initial-state_shifts_from_this_one_eV": [-0.09, 0.6], "correction_for_the_hole's_images_already_included_eV": 2.98}}, {"line": "Hf 4f7/2", "atom": "Hf5", "which_is": "surface Hf bonded to 6 O, and to S of the species", "atoms_like_it_with_itself": 1, "bond_lengths_ang": {"O": [1.99, 2.07, 2.08, 2.11, 2.21, 2.26], "species S": [2.95]}, "height_over_the_clean_face's_outermost_heavy_atom_ang": -3.3, "binding_energy_eV": {"r²SCAN": 20.71, "HSE06": 20.7, "PBEsol": 20.35}, "shifts": [{"from": "the substrate's own line", "eV": {"r²SCAN": 0.18, "HSE06": 0.2, "PBEsol": 0.16}, "initial-state_part_in_r²SCAN_eV": 0.16, "final-state_part_in_r²SCAN_eV": 0.02}], "in_r²SCAN": {"bader_charge_without_and_with_the_hole_e": [2.6, 2.72], "correction_for_the_hole's_images_already_included_eV": 2.47}}], "agreement_of_the_functionals": {"shifts_whose_sign_they_agree_on": 1, "shifts_whose_sign_they_disagree_on": 0, "their_mean_span": "0.04 eV, or 23% of the shifts' mean size"}, "clean_face's_top_atoms'_binding_energies_in_r²SCAN_eV": ["Hf bonded to 6 O, 3.3 Å deep: 20.79", "Hf bonded to 7 O, 3.3 Å deep: 20.74"], "structure": {"about": "In Å, with z along the outward normal. The atoms with lines are numbered, and the rest of the species and the slab's nearest atoms follow.", "cell_ang": [[11.045, 0.0, 0.0], [-0.301, 10.819, 0.0], [0.0, 0.0, 25.0]], "atoms": ["S1 0.00 0.00 0.00", "C2 1.76 -0.09 0.53", "C3 2.46 -5.69 1.39", "C4 2.17 -3.17 1.56", "Hf5 -0.62 -1.89 -2.18", "C 1.49 -4.54 1.62", "C 1.27 -2.06 2.08", "C 1.84 -0.65 1.94", "H 1.93 -6.65 1.35", "H 3.20 -5.75 2.19", "H 2.99 -5.57 0.44", "H 1.01 -4.65 2.60", "H 0.68 -4.57 0.88", "H 3.09 -3.19 2.16", "H 2.48 -2.97 0.52", "H 1.07 -2.25 3.14", "H 0.29 -2.12 1.59", "H 2.89 -0.65 2.24", "H 1.32 0.03 2.61", "H 2.15 0.93 0.49", "H 2.30 -0.71 -0.19", "H 0.10 1.03 -0.86", "O -1.57 -2.41 -3.85", "O 0.30 -0.34 -3.20", "O 1.40 -2.35 -1.99", "O -2.11 -2.26 -0.74", "O -2.00 -0.17 -2.29", "O -0.30 -4.10 -2.53", "O -0.25 2.61 -2.54", "H 4.51 -8.67 0.26", "O 3.79 -4.25 -1.53", "H -2.22 -3.20 -0.50", "O -1.61 -5.23 -0.42", "O 4.05 -0.83 -2.30", "O 5.16 -9.27 -0.12", "O 1.21 -6.04 -1.77", "H 5.31 -2.20 0.08", "O 5.77 -6.41 -0.23", "H -2.74 0.81 0.86", "H 5.96 -5.95 0.60", "Hf 4.74 -6.07 -2.02", "O 3.54 -7.82 -1.56", "Hf -1.07 1.07 -3.79", "H -2.18 -5.75 0.17", "Hf 2.23 -0.99 -3.41", "O 2.41 1.10 -3.14"]}, "run_times": ["the ground state of a slab in VASP, in PBEsol and then r²SCAN and then HSE06, with its answer to a field (126 atoms): 2,214 s on 16 vCPUs (Intel Xeon).", "a core hole of a slab in VASP, in PBEsol and then r²SCAN and then HSE06, 5 runs (126 atoms): 1,407 to 2,098 s each on 16 vCPUs (AMD EPYC)."]}